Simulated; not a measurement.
{"conductor": "CoSi (B20)", "space_group": "P2_13 (198)", "shape": "a free-standing wire along [110]", "atoms_in_the_bare_cut's_repeat": "Co4Si4", "nominal_diameter_nm_at_r²SCAN's_lattice": 0.42, "series": ["The wires of CoSi (B20) along [110]"], "about": "The ballistic conductance counts the channels that are open along the current, with the atoms at rest. It's the most that this perfect periodic structure could pass, with ideal contacts, and isn't a resistivity: a real line conducts far less once it's longer than a mean free path, and roughness can scatter its surface's states most.", "method": "Plane-wave PAW DFT in VASP, in r²SCAN, PBEsol and RPBE, at 450 eV, with the datasets Si and Co, about 11 Å of vacuum and no dipole correction. The structure is r²SCAN's, and in PBEsol and RPBE it's scaled evenly to that method's own bulk volume, without being relaxed again. The self-consistent run, which gives the work function, has a Gaussian smearing of 0.06 eV, and k-points that span 60 Å or more. In its fixed potential we took the bands and their slopes at 52 k-points in r²SCAN, on a mesh that is 4 times as fine near the Fermi level. Our own script then continued each level linearly across its cell of that mesh, found the chemical potential at 300 K, and averaged the number of open channels over the electrons' energies. The bulk's values are calculated likewise, along the same direction. The nominal diameter and cross-section are those of a cylinder that holds the conductor's atoms at the bulk's mean volume for an atom. The excess energy is at 0 K, over as much of the bulk crystal as its atoms make. 1 fΩ m² is 10⁻¹⁵ Ω m², and one quantum is 77.5 µS.", "structure_found_by": "Of the round cuts of about this diameter through the crystal, we took the one that breaks the fewest bonds for its girth and keeps near the formula, by a count of bonds and not by DFT. It keeps r²SCAN's bulk lattice along its axis, in the shortest repeat. PBEsol relaxed all its atoms, both as cut and from a shaken start with no symmetry. The shaken one ended no lower, to within 5 meV, so r²SCAN then relaxed the other. Longer repeats and other packings weren't searched, so it needn't be the lowest form, and a real wire might reconstruct or break up. r²SCAN's relaxation has 0.1 eV of smearing, and k-points that span 40 Å or more. With those it also tried a start with parallel moments and one with mixed signs. The cell is 0.697 eV lower with moments, so it was relaxed again with them, and the other methods start from those. Each method's final run also started from larger moments, whose state is taken, with no further relaxation, if it's over 3 meV lower. r²SCAN was also searched again with its final run's settings, from parallel and mixed moments, and the lowest settled state is taken if it's over 3 meV lower, in that method alone and with no further relaxation. A gain of under 30 meV must also pass 3 meV on denser k-points. Another magnetic order may be lower still.", "tests": "Our sums gave free electrons' exact conductance within 1% in one, two and three dimensions, but they can miscount at a node or a small gap, usually upwards, unless the mesh there is very fine. Several metals' bulk conductances are within about 1% of those that a second code, our DFT code, gave by another method, and CoSi's and CuAl2's within 3%. A finer mesh moved most tested bulks' by at most about 1%. In six wires, of Cu, Ru, Mo, NiAl, CoSi and NbAs, a cutoff of 600 eV, 5 Å more vacuum or denser k-points in the self-consistent run moved r²SCAN's conductance by at most 1.3%, its excess energy by 0.2% and its work function by 0.09 eV (2%). Two other settings matter more. ", "lab_check": "The conductance hasn't been checked against measurements. The work functions missed our check, on 24 clean faces of ten elements, in films of 1.5 nm or more, against Derry, Kern and Worth's recommended values (as arXiv:1902.07811 quotes them). On average r²SCAN's were 0.28 eV (5.9%) off, PBEsol's 0.20 eV (4.2%) and RPBE's 0.41 eV (8.7%), mostly too low, where our mark was 5%. Their changes between faces were 38 to 43% off, against a mark of 35%, though about 89% had the right sign.", "doubts": ["Some of these results are doubtful; see the notes after them."], "results": {"r²SCAN": {"ballistic_conductance_along": {"[110]": {"in_quanta_of_2e2_over_h": 0.0024, "per_area_of_the_cross_section_per_fOhm_m2": 0.0014, "the_bulk's_per_fOhm_m2": 0.0659, "over_the_bulk's": 0.0204, "quanta_with_the_chemical_potential_shifted_by_eV": {"-0.2": 0.646, "-0.1": 0.033, "+0.1": 0.0749, "+0.2": 1.02}, "conductivity_over_the_bulk's_if_all_states_had_one_lifetime": 0.0231}}, "gap_eV": 0.36, "density_of_states_at_the_chemical_potential_per_eV_and_atom_of_the_conductor": 0.0024, "the_bulk's_density_of_states": 0.141, "work_function_eV": 4.5, "excess_energy_eV_per_atom": 1.612, "excess_energy_per_nominal_surface_J_m2": 2.55, "moments_in_the_atoms'_spheres_muB": {"least": -0.03, "most": 1.69, "sum": 5.93}}, "PBEsol": {"lengths_scaled_by": 1.0007, "ballistic_conductance_along": {"[110]": {"in_quanta_of_2e2_over_h": 0.585, "per_area_of_the_cross_section_per_fOhm_m2": 0.333, "the_bulk's_per_fOhm_m2": 0.0761, "over_the_bulk's": 4.38, "quanta_with_the_chemical_potential_shifted_by_eV": {"-0.2": 0.581, "-0.1": 0.472, "+0.1": 0.646, "+0.2": 0.972}, "percent_in_the_up_spin": 78, "conductivity_over_the_bulk's_if_all_states_had_one_lifetime": 4.38}}, "density_of_states_at_the_chemical_potential_per_eV_and_atom_of_the_conductor": 0.85, "the_bulk's_density_of_states": 0.159, "work_function_eV": 4.51, "excess_energy_eV_per_atom": 1.868, "excess_energy_per_nominal_surface_J_m2": 2.95, "moments_in_the_atoms'_spheres_muB": {"least": -0.02, "most": 1.4, "sum": 4.11}}, "RPBE": {"lengths_scaled_by": 1.0161, "ballistic_conductance_along": {"[110]": {"in_quanta_of_2e2_over_h": 0.103, "per_area_of_the_cross_section_per_fOhm_m2": 0.0567, "the_bulk's_per_fOhm_m2": 0.0755, "over_the_bulk's": 0.751, "quanta_with_the_chemical_potential_shifted_by_eV": {"-0.2": 0.632, "-0.1": 0.439, "+0.1": 0.45, "+0.2": 1.33}, "conductivity_over_the_bulk's_if_all_states_had_one_lifetime": 0.334}}, "gap_eV": 0.13, "density_of_states_at_the_chemical_potential_per_eV_and_atom_of_the_conductor": 0.267, "the_bulk's_density_of_states": 0.172, "work_function_eV": 4.36, "excess_energy_eV_per_atom": 1.456, "excess_energy_per_nominal_surface_J_m2": 2.23, "moments_in_the_atoms'_spheres_muB": {"least": -0.01, "most": 1.6, "sum": 5.57}, "another_state_of_the_spins": {"from": "the relaxation's own state, so the values above are from larger starting moments", "the_cell's_energy_over_the_state_above_eV": 0.015, "moments_muB": {"least": -0.02, "most": 1.52, "sum": 4.69}, "check": "With k-points that span 150 Å, starting from larger moments lowered the cell by 14.72 meV at best, perhaps in another state. That is over 3 meV, so the lower state is taken.", "conductance_per_area_per_fOhm_m2": {"[110]": 0.51}}}, "PBEsol+SOC": {"no_result": "It's magnetic in PBEsol, and we added spin–orbit coupling only where there are no moments."}}, "agreement_on_the_conductance_per_area": {"[110]": {"range_across_methods_as_percent_of_their_mean": 254, "it_is": "above the bulk's in some methods, and below it in others"}}, "inside_the_wire": {"about": "In r²SCAN.", "a_bond_joins_atoms_of_the_ideal_cut_within_A": 2.75, "percent_of_the_bulk's_bonds_lost": 58, "mean_change_in_a_bond's_length_percent": 0.7, "widest_distance_across_between_nuclei_A": 3.2, "percent_of_atoms_that_lost_a_bond": 100}, "structure_in_r²SCAN": {"repeat_A": [[6.199, 0.0, 0.0]], "currents'_directions": {"[110]": [1.0, 0.0, 0.0]}, "atoms_A": [["Co", 2.875, 3.492, 6.23], ["Si", 4.883, 2.636, 5.635], ["Co", 0.953, 4.748, 7.194], ["Si", 0.872, 2.517, 6.852], ["Co", 5.133, 3.468, 7.815], ["Co", 0.49, 3.972, 5.089], ["Si", 4.838, 5.011, 6.192], ["Si", 3.201, 4.756, 7.992]], "their_moments_muB": [1.16, -0.03, 1.67, -0.02, 1.44, 1.69, 0.05, -0.03]}, "notes_on_the_results": {"doubts": ["An atom moved by 1.2 Å from the ideal cut, so this has partly rebuilt itself, and may no longer have the named faces or the crystal's packing.", "It has moments in r²SCAN, unlike the bulk in these runs. r²SCAN tends to overestimate a metal's moments, so they may be too large or spurious.", "In r²SCAN and RPBE it has a gap, so only thermal carriers conduct, and their number is very unsure, as these functionals usually underestimate gaps. The work function is then counted from within that gap.", "In RPBE two starts ended in different states of the spins. "]}, "run_times": ["r²SCAN relaxation of a bulk crystal, in VASP, 2 runs (8 atoms): 38 to 70 s each on 16 vCPUs (AMD EPYC).", "r²SCAN bands of a bulk crystal, in VASP (8 atoms): 986 s on 32 vCPUs (Intel Xeon).", "PBEsol relaxation of a bulk crystal, in VASP, 2 runs (8 atoms): 15 to 37 s each on 16 vCPUs (AMD EPYC).", "PBEsol bands of a bulk crystal, in VASP (8 atoms): 560 s on 32 vCPUs (AMD EPYC).", "RPBE relaxation of a bulk crystal, in VASP, 2 runs (8 atoms): 25 to 71 s each on 16 vCPUs (AMD EPYC).", "RPBE bands of a bulk crystal, in VASP (8 atoms): 476 s on 32 vCPUs (Intel Xeon).", "PBEsol bands with spin–orbit coupling of a bulk crystal, in VASP (8 atoms): 2,521 s on 32 vCPUs (AMD EPYC).", "PBEsol relaxation of a wire, in VASP, 2 runs (8 atoms): 139 to 156 s each on 16 vCPUs (AMD EPYC).", "r²SCAN relaxation of a wire, in VASP, 2 runs (8 atoms): 139 to 230 s each on 16 vCPUs (AMD EPYC).", "r²SCAN single point of a wire, in VASP, 5 runs (8 atoms): 206 to 1,360 s each on 16 vCPUs (AMD EPYC).", "r²SCAN relaxation of a wire, in VASP, which ended unfinished, 8 runs (8 atoms): 474 to 971 s each on 16 vCPUs (AMD EPYC, Intel Xeon).", "r²SCAN bands of a wire, in VASP (8 atoms): 1,638 s on 16 vCPUs (Intel Xeon).", "r²SCAN single point of a bulk crystal, in VASP (8 atoms): 284 s on 16 vCPUs (Intel Xeon).", "PBEsol bands of a wire, in VASP (8 atoms): 923 s on 16 vCPUs (AMD EPYC).", "PBEsol single point of a wire, in VASP (8 atoms): 100 s on 16 vCPUs (AMD EPYC).", "PBEsol single point of a bulk crystal, in VASP (8 atoms): 122 s on 16 vCPUs (Intel Xeon).", "RPBE bands of a wire, in VASP, 2 runs (8 atoms): 629 to 902 s each on 16 vCPUs (Intel Xeon).", "RPBE single point of a wire, in VASP, 4 runs (8 atoms): 106 to 214 s each on 16 vCPUs (AMD EPYC, Intel Xeon).", "RPBE single point of a bulk crystal, in VASP (8 atoms): 232 s on 16 vCPUs (AMD EPYC)."]}